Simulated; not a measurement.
{"material": "amorphous SiO₂/largely crystalline HfO₂ with an oxide layer of 75% Ti and 25% In", "family": "dipole layers between amorphous silica and largely crystalline hafnia", "design": {"dopant": "In", "codopant": "Ti", "share": 75}, "added_cations_1e14_per_cm2": {"In": 1.81, "Ti": 5.44}, "method": "Learned potentials made this structure. NEP89 quenched the two films, and PET-MAD relaxed them, and then, with every mass set to 25 u, melted the middle of the stack at 5000 K, held it at 3200 K for 4.5 ps, cooled it to 1400 K in 9 ps and then to 100 K, and relaxed it. r²SCAN at 500 eV (PAW, Γ point, dipole correction) then relaxed it for up to 12 steps, towards 0.12 eV/Å. Atoms tagged 0 stayed where the potentials put them, and those tagged 2 moved as one body. The undoped stacks' and crystalline oxides' values were calculated beforehand in the DFT code, with the same PAW files. A threshold shift is the vacuum step of a blank, which is the same stack with a layer of HfO₂, less this stack's.", "check_against_measurements": "This method missed its check: for six elements, differences between mean shifts were 0.32 V off, where 0.25 was allowed and predicting no change gives 0.44. That supports a large change's direction, and not its size. The other quantities are unchecked. No measured shift was compared for In. Measured with Ti alone, in other stacks: about +0.25 V for 1 nm of its oxide (Maeng et al., Applied Physics Letters 96, 082905, 2010).", "limits": "There is no silicon channel, gate metal or fixed charge, and the layer was put at the interface by hand. The potentials have no explicit long-range electrostatics. PET-MAD's energies favour large dipoles more than r²SCAN's do, so it probably exaggerates differences between layers. The slab's free faces can set its gap. The melt's height is fixed by an assumed volume for each oxide, which the added thickness mostly repeats.", "note": "This is one small glass. Its step scatters from glass to glass by 0.6 to 1.2 V, depending on the layer, so only the mean of many is a prediction. A state's shares are as the DFT code divides it among the atoms, and another division would give other shares.", "zero_of_the_shifts": "The blank only adds HfO₂ to HfO₂, which should shift nothing, yet its vacuum step lies 0.26 ± 0.05 V from that of the stack with no layer, for an unknown cause. So the zero of these shifts is unsure by about that much, and those from the blank were mostly more negative than the measured ones. This layer's mean shift is negative from the blank and positive from the stack with no layer, so the calculation doesn't show which way it moves a threshold.", "threshold_shift_of_all_cells_V": {"mean": -0.133, "standard_error": 0.06, "cells": 127, "mean_from_the_stack_with_no_layer": 0.128}, "r2SCAN": {"vacuum_step_hafnia_less_silica_eV": -1.902, "slab_gap_eV": 2.926, "highest_filled_state_shares": {"Si": 0.02, "O": 0.95, "Hf": 0.01, "Ti": 0.01, "In": 0.01}, "lowest_empty_state_shares": {"Si": 0.02, "O": 0.21, "Hf": 0.0, "Ti": 0.78, "In": 0.0}, "threshold_shift_V": 0.119, "largest_force_left_eV_per_angstrom": 0.101, "dopants": {"In": {"effective_coordination_number": 4.35, "oxygen_bond_angstrom": 2.089, "share_of_its_oxygens_on_Si": 0.75, "share_of_its_oxygens_on_Hf": 0.38}, "Ti": {"effective_coordination_number": 4.49, "oxygen_bond_angstrom": 1.883, "share_of_its_oxygens_on_Si": 0.38, "share_of_its_oxygens_on_Hf": 0.62}}, "Si_O_Si_bridges": 38, "oxygens_on_one_Si": 20, "O_O_bonds": 0}, "structure_from_the_learned_potentials": {"cell_angstrom": [10.5, 10.5, 29.0], "elements": "Si Si Si O O Si O Si O O O O O Si O Si O Si O O O Si O O Si O O O O O Si Si Si O Si Si O Si O O O O Si O Si O O O O O Si Si O O O Si Si O O O Si O O Si O O O O O O O O O O Hf O Hf Hf Hf O O Hf O O O O O O Hf Hf O Hf Hf O O Hf Hf O O Hf Hf Hf O O O Hf O Hf O Hf Hf O O O O O Hf O O Hf O O O O O O O O O O Hf O O O O O Hf O O Hf O O O Hf O O Ti In Ti Ti O O Ti Ti O O O O O O In O O O O O Ti", "tags": "01111111100001010101110111110010001100111110011111000000000100001001011121112222112112211221212212122121211122121112112211112121121122212122222111111111111111111111111", "positions_angstrom": [[6.223, 4.49, 6.561], [7.543, 3.189, 9.117], [7.91, 3.171, 15.197], [5.358, 6.026, 12.926], [10.16, 7.868, 10.723], [1.329, 4.671, 11.25], [1.078, 4.588, 9.625], [0.913, 5.963, 15.474], [10.404, 5.413, 11.684], [4.187, 0.811, 5.91], [7.568, 8.087, 6.012], [6.368, 3.982, 8.089], [7.666, 4.291, 5.813], [6.352, 7.277, 12.848], [9.73, 7.758, 7.493], [6.18, 1.461, 11.144], [4.166, 2.169, 8.105], [2.887, 2.646, 16.286], [9.373, 4.705, 7.748], [9.259, 2.284, 14.974], [3.308, 0.346, 12.962], [2.709, 9.338, 12.673], [4.89, 8.663, 6.366], [10.113, 5.7, 14.455], [8.522, 5.821, 14.335], [7.668, 6.221, 10.086], [6.481, 8.004, 11.377], [7.34, 0.414, 10.648], [3.679, 10.112, 8.204], [10.27, 10.38, 7.221], [7.605, 0.34, 9.055], [9.988, 9.17, 8.235], [6.169, 7.696, 6.821], [6.127, 0.39, 8.386], [6.315, 7.169, 9.937], [3.477, 6.832, 11.07], [9.416, 6.224, 5.464], [9.2, 7.764, 5.958], [9.052, 3.645, 9.75], [2.732, 5.461, 11.628], [3.677, 8.087, 12.136], [9.452, 9.126, 15.134], [1.166, 8.452, 10.323], [8.571, 9.499, 8.912], [10.389, 3.931, 8.76], [4.804, 6.56, 10.145], [8.128, 1.774, 8.454], [6.566, 2.408, 15.447], [2.285, 7.331, 10.084], [3.728, 1.33, 15.891], [9.216, 4.729, 6.117], [3.746, 9.859, 6.584], [6.428, 7.874, 8.445], [5.076, 3.48, 5.956], [2.205, 9.547, 6.043], [0.645, 10.102, 5.888], [0.906, 2.618, 6.218], [0.977, 9.071, 8.855], [0.717, 1.18, 5.416], [6.594, 2.877, 10.406], [3.995, 2.358, 6.484], [5.842, 6.102, 6.523], [2.51, 2.918, 6.092], [4.596, 0.791, 8.867], [4.714, 1.004, 10.463], [0.59, 2.769, 7.838], [10.373, 3.712, 5.541], [1.633, 9.516, 11.432], [10.183, 8.895, 5.192], [6.208, 8.212, 14.158], [5.086, 6.214, 16.015], [2.238, 5.858, 14.632], [9.817, 4.687, 21.985], [9.481, 1.362, 17.901], [6.396, 7.404, 19.755], [1.057, 8.476, 19.879], [1.068, 0.552, 22.278], [6.317, 8.461, 23.375], [2.813, 3.214, 23.378], [6.317, 9.934, 21.986], [2.806, 5.637, 18.284], [1.356, 9.894, 18.359], [6.316, 1.962, 21.793], [0.979, 0.783, 19.956], [4.605, 0.996, 20.246], [4.565, 1.918, 23.75], [1.066, 1.922, 23.75], [4.318, 3.377, 19.299], [10.349, 2.809, 16.521], [9.816, 3.216, 23.378], [2.818, 9.937, 21.992], [9.733, 7.549, 19.653], [6.313, 3.213, 23.377], [9.874, 9.086, 18.063], [1.067, 7.17, 23.751], [9.82, 8.465, 23.379], [2.074, 2.016, 13.312], [2.817, 1.965, 21.792], [1.053, 0.038, 16.477], [4.566, 0.551, 22.277], [4.564, 5.799, 22.271], [6.162, 2.247, 19.566], [6.32, 7.211, 21.788], [0.751, 4.792, 16.642], [8.062, 1.918, 23.749], [8.062, 4.823, 18.4], [6.452, 6.264, 18.108], [2.869, 2.031, 19.668], [8.067, 7.168, 23.744], [1.066, 5.804, 22.275], [8.115, 10.257, 18.356], [1.062, 4.365, 23.804], [7.99, 3.332, 19.869], [6.247, 0.674, 18.191], [6.348, 3.724, 18.066], [4.565, 4.359, 23.799], [9.771, 2.264, 19.752], [0.956, 5.994, 19.987], [9.822, 1.967, 21.794], [2.817, 8.463, 23.377], [0.588, 7.4, 16.176], [3.882, 3.942, 16.33], [8.016, 8.696, 19.765], [5.137, 8.876, 19.411], [8.065, 4.36, 23.8], [8.102, 6.075, 20.185], [9.819, 9.937, 21.991], [8.159, 0.83, 20.119], [9.983, 3.862, 18.471], [6.316, 4.684, 21.985], [2.731, 7.212, 19.615], [7.508, 8.745, 17.054], [4.568, 7.166, 23.744], [2.815, 7.214, 21.791], [9.827, 7.216, 21.792], [1.589, 2.723, 15.242], [8.065, 5.799, 22.273], [2.914, 8.581, 18.184], [2.813, 4.687, 21.989], [8.066, 0.549, 22.278], [4.569, 9.608, 23.802], [8.065, 9.609, 23.803], [1.069, 9.613, 23.808], [4.777, 4.99, 17.861], [1.376, 3.215, 11.921], [1.993, 2.758, 17.71], [0.659, 9.805, 14.866], [5.07, 1.61, 14.334], [9.273, 7.954, 16.485], [1.238, 4.616, 18.654], [6.186, 1.466, 12.706], [0.662, 0.67, 13.734], [9.09, 6.519, 11.235], [6.14, 7.76, 15.954], [8.048, 6.677, 12.932], [7.975, 6.728, 15.566], [3.084, 0.532, 18.322], [8.519, 3.965, 16.533], [1.28, 3.377, 20.019], [4.598, 6.234, 20.059], [4.103, 5.129, 14.362], [9.307, 6.515, 17.996], [3.755, 3.151, 13.656], [5.003, 9.074, 16.544], [1.961, 8.811, 14.0], [7.78, 4.408, 14.117], [4.601, 9.948, 18.073]]}, "structure_after_r2SCAN": {"cell_angstrom": [10.5, 10.5, 29.0], "elements": "Si Si Si O O Si O Si O O O O O Si O Si O Si O O O Si O O Si O O O O O Si Si Si O Si Si O Si O O O O Si O Si O O O O O Si Si O O O Si Si O O O Si O O Si O O O O O O O O O O Hf O Hf Hf Hf O O Hf O O O O O O Hf Hf O Hf Hf O O Hf Hf O O Hf Hf Hf O O O Hf O Hf O Hf Hf O O O O O Hf O O Hf O O O O O O O O O O Hf O O O O O Hf O O Hf O O O Hf O O Ti In Ti Ti O O Ti Ti O O O O O O In O O O O O Ti", "tags": "01111111100001010101110111110010001100111110011111000000000100001001011121112222112112211221212212122121211122121112112211112121121122212122222111111111111111111111111", "positions_angstrom": [[6.223, 4.49, 6.561], [7.543, 3.196, 9.11], [7.972, 3.08, 15.126], [5.429, 5.94, 12.869], [10.186, 7.832, 10.72], [1.371, 4.633, 11.215], [1.096, 4.59, 9.596], [0.937, 5.875, 15.362], [10.457, 5.37, 11.678], [4.187, 0.811, 5.91], [7.568, 8.087, 6.012], [6.368, 3.982, 8.089], [7.666, 4.291, 5.813], [6.399, 7.203, 12.798], [9.73, 7.758, 7.493], [6.193, 1.466, 11.131], [4.166, 2.169, 8.105], [2.962, 2.59, 16.228], [9.373, 4.705, 7.748], [9.357, 2.257, 14.868], [3.387, 0.272, 12.95], [2.765, 9.278, 12.645], [4.89, 8.663, 6.366], [10.129, 5.564, 14.374], [8.545, 5.73, 14.265], [7.678, 6.18, 10.057], [6.495, 7.97, 11.348], [7.345, 0.417, 10.635], [3.679, 10.112, 8.204], [10.27, 10.38, 7.221], [7.609, 0.343, 9.046], [9.988, 9.17, 8.235], [6.169, 7.696, 6.821], [6.127, 0.39, 8.386], [6.334, 7.137, 9.912], [3.498, 6.791, 11.014], [9.416, 6.224, 5.464], [9.2, 7.764, 5.958], [9.059, 3.652, 9.756], [2.776, 5.417, 11.579], [3.714, 8.021, 12.099], [9.492, 9.082, 15.04], [1.188, 8.424, 10.304], [8.571, 9.499, 8.912], [10.389, 3.931, 8.76], [4.826, 6.517, 10.1], [8.127, 1.783, 8.45], [6.676, 2.249, 15.418], [2.299, 7.3, 10.042], [3.848, 1.28, 15.926], [9.216, 4.729, 6.117], [3.746, 9.859, 6.584], [6.428, 7.874, 8.445], [5.076, 3.48, 5.956], [2.205, 9.547, 6.043], [0.645, 10.102, 5.888], [0.906, 2.618, 6.218], [0.977, 9.071, 8.855], [0.717, 1.18, 5.416], [6.603, 2.883, 10.4], [3.995, 2.358, 6.484], [5.842, 6.102, 6.523], [2.51, 2.918, 6.092], [4.596, 0.791, 8.867], [4.721, 1.011, 10.462], [0.59, 2.769, 7.838], [10.373, 3.712, 5.541], [1.691, 9.475, 11.407], [10.183, 8.895, 5.192], [6.258, 8.136, 14.108], [5.115, 6.16, 15.927], [2.246, 5.764, 14.492], [9.87, 4.677, 21.886], [9.552, 1.315, 17.813], [6.438, 7.383, 19.652], [1.106, 8.457, 19.792], [1.121, 0.542, 22.179], [6.37, 8.45, 23.276], [2.866, 3.204, 23.278], [6.37, 9.924, 21.886], [2.851, 5.615, 18.197], [1.392, 9.868, 18.268], [6.369, 1.952, 21.693], [1.021, 0.768, 19.874], [4.664, 0.982, 20.152], [4.618, 1.907, 23.651], [1.119, 1.912, 23.651], [4.369, 3.347, 19.202], [10.426, 2.74, 16.437], [9.869, 3.206, 23.278], [2.871, 9.927, 21.892], [9.781, 7.522, 19.557], [6.366, 3.203, 23.277], [9.924, 9.033, 17.966], [1.119, 7.16, 23.651], [9.872, 8.455, 23.28], [2.147, 1.96, 13.227], [2.87, 1.954, 21.692], [1.083, 0.02, 16.382], [4.619, 0.54, 22.177], [4.617, 5.789, 22.171], [6.213, 2.216, 19.463], [6.372, 7.201, 21.689], [0.816, 4.721, 16.547], [8.115, 1.908, 23.649], [8.116, 4.784, 18.3], [6.504, 6.266, 17.985], [2.919, 2.013, 19.581], [8.12, 7.157, 23.644], [1.118, 5.794, 22.175], [8.166, 10.22, 18.258], [1.115, 4.354, 23.704], [8.038, 3.303, 19.768], [6.3, 0.621, 18.113], [6.394, 3.707, 17.973], [4.618, 4.348, 23.699], [9.826, 2.233, 19.658], [1.006, 5.984, 19.886], [9.875, 1.956, 21.694], [2.87, 8.453, 23.278], [0.601, 7.311, 16.05], [3.923, 3.908, 16.261], [8.052, 8.673, 19.66], [5.141, 8.831, 19.317], [8.118, 4.35, 23.7], [8.141, 6.055, 20.082], [9.872, 9.927, 21.891], [8.218, 0.802, 20.019], [10.035, 3.827, 18.39], [6.368, 4.674, 21.886], [2.781, 7.199, 19.506], [7.566, 8.704, 16.961], [4.621, 7.155, 23.644], [2.868, 7.204, 21.691], [9.88, 7.206, 21.692], [1.68, 2.625, 15.169], [8.118, 5.789, 22.173], [2.922, 8.539, 18.049], [2.866, 4.676, 21.889], [8.119, 0.539, 22.178], [4.621, 9.597, 23.703], [8.118, 9.599, 23.703], [1.122, 9.602, 23.708], [4.825, 4.97, 17.777], [1.438, 3.164, 11.85], [2.045, 2.708, 17.634], [0.689, 9.78, 14.77], [5.128, 1.52, 14.319], [9.317, 7.903, 16.39], [1.285, 4.596, 18.562], [6.237, 1.469, 12.692], [0.714, 0.624, 13.618], [9.134, 6.448, 11.175], [6.189, 7.688, 15.902], [8.087, 6.601, 12.867], [8.027, 6.653, 15.498], [3.115, 0.478, 18.277], [8.576, 3.878, 16.462], [1.34, 3.372, 19.936], [4.655, 6.2, 19.949], [4.134, 5.075, 14.274], [9.368, 6.475, 17.91], [3.824, 3.071, 13.617], [5.055, 9.02, 16.467], [2.001, 8.752, 13.964], [7.767, 4.332, 14.074], [4.64, 9.922, 17.97]]}, "run_times": ["melt and quench of 2 cells with the learned potential PET-MAD, 64 runs (167 atoms): 2,274 to 6,223 s each on 4 vCPUs (AMD EPYC, Intel Xeon).", "r²SCAN relaxation, 128 runs (167 atoms): 106 to 886 s each on 16 vCPUs (AMD EPYC, Intel Xeon).", "HSE06 single point, 4 runs (167 atoms): 436 to 831 s each on 16 vCPUs (AMD EPYC, Intel Xeon)."]}